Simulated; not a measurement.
{"formula": "La2Fe2C3", "space_group": "C2/m", "property": "altermagnetism and spin splitting", "method": {"name": "r²SCAN", "program": "dft", "known_error": "Its classing of a given order agreed with a second analysis for all 137 antiferromagnets in our tests, so it is as sure as the calculated order and structure."}, "notes": ["In the calculated order, spins are opposed in all of the Fe–Fe pairs at 2.59 Å and in none at 3.62 Å. The real crystal's pattern can be another.", "The remaining notes are on the crystal's structure and ground state.", "r²SCAN puts the magnetic metals Cr, Fe and Co too low in energy beside many of their compounds, so one that has been made can seem unstable, most of all where that element is among its competing phases.", "r²SCAN can give a metal moments that are too large, or that the real one lacks, and can choose the wrong order."], "values": {"is_altermagnet": false, "largest_spin_moment_within_a_sphere_μB": 1.72}, "structure": {"cell": {"a": 10.187, "b": 3.622, "c": 5.823, "beta": 104.5}, "sites": [["La", "4i", 0.3955, 0, 0.6875], ["Fe", "4i", 0.1614, 0, 0.9094], ["C", "2a", 0, 0, 0], ["C", "4i", 0.3021, 0, 0.2035]], "relaxed_in": "r²SCAN", "starting_structure": "a calculated one from the Alexandria database"}, "ground_state": {"method": "r²SCAN", "program": "dft", "energy_above_hull_meV_per_atom": 119, "magnetic_order": "antiferromagnetic"}, "notes_on_the_results": {"notes": ["It isn't an altermagnet, since an inversion takes one spin's atoms to the other's, which makes the two spins' bands the same at every k-point. None of the orders that were searched is one."]}}